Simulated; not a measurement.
{"formula": "ReTe2", "space_group": "P-1", "property": "effective masses", "method": {"name": "r²SCAN+rVV10 without spin–orbit coupling or phonons, as the bare bands' conductivity masses, averaged over each edge's carriers at 300 K", "program": "The DFT code and BoltzTraP2 26.3.1", "known_error": "In our tests against HSE06 with spin–orbit coupling, r²SCAN's mean masses were 8% off for the electrons of 12 semiconductors and 13% off for the holes of nine, which were mostly too light."}, "notes": ["A carrier's mass is the harmonic mean over directions.", "The distance to the next band is the least at one k-point, among the states within 0.1 eV of the edge.", "Spin–orbit coupling on its heavy atoms can change the masses markedly.", "Coordinates of k are in the reciprocal axes of the conventional cell.", "The remaining notes are on the crystal's structure and ground state.", "Without spin–orbit coupling, a narrow gap in r²SCAN+rVV10 of a compound of Sb, Te, Hg or Tl can be too wide as well as too narrow."], "structure": {"cell": {"a": 7.038, "b": 7.18, "c": 7.359, "alpha": 92.04, "beta": 104.47, "gamma": 118.98}, "sites": [["Re", "2i", 0.0133, 0.202, 0.0043], ["Re", "2i", 0.4287, 0.1787, 0.01], ["Te", "2i", 0.2209, 0.8366, 0.744], ["Te", "2i", 0.2505, 0.1168, 0.2946], ["Te", "2i", 0.2528, 0.6362, 0.1875], ["Te", "2i", 0.2782, 0.394, 0.785]], "relaxed_in": "r²SCAN+rVV10", "starting_structure": "a calculated one from the Alexandria database"}, "values": {"electron_mass_mₑ": 1.1, "electron_masses_by_direction_mₑ": {"at 10° from [1−10]": 0.71, "at 11° from [110]": 1.1, "at 5° from the normal to the ab plane": 1.9}, "electron_mass_within_layers_mₑ": 0.87, "electron_density_of_states_mass_mₑ": 1.7, "effective_density_of_conduction_states_at_300_K_per_cm3": 5.6e+19, "conduction_bottom_at": "near k = (0.28, −0.61, 0.18)", "distance_to_the_next_conduction_band_eV": 0.26, "hole_mass_mₑ": 0.78, "hole_masses_by_direction_mₑ": {"at 14° from [111]": 0.42, "at 18° from a": 1.2, "at 18° from [01−1]": 1.6}, "hole_mass_within_layers_mₑ": 1.1, "hole_density_of_states_mass_mₑ": 1.8, "effective_density_of_valence_states_at_300_K_per_cm3": 6.3e+19, "valence_top_at": "near k = (−0.26, 0.13, 0.05)", "distance_to_the_next_valence_band_eV": 0.29}, "ground_state": {"method": "r²SCAN+rVV10", "program": "dft", "energy_above_hull_meV_per_atom": 57, "magnetic_order": "none"}, "run_times": {"this_property": ["r²SCAN+rVV10 single point with band energies, 6 runs (12 atoms, 80 k-points): from 7 s (bands at 2 k-points) to 30 s (bands at 320 k-points) on 16 vCPUs (AMD EPYC), summing to 2.0 min.", "BoltzTraP2, band interpolation and Boltzmann transport (12 atoms, 6 bands, 599 irreducible k-points): 8 s on 4 vCPUs (AMD EPYC).", "Together these used 32 vCPU-minutes."]}}